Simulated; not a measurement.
{"formula": "Na8I3Br4", "space_group": "C2/m", "property": "relaxed structure and formation energy", "method": {"name": "r²SCAN+rVV10", "program": "dft"}, "notes": ["The values with spin–orbit coupling rest on a further run, with no atom moved and the spins started along c. All the others leave it out.", "The hull is built from a list of measured and predicted phases of these elements, in the same method. Most of those were relaxed by a learned potential and then loosely by DFT, which in a few left the potential's cell as it was.", "The states at the Fermi level are averaged over about 0.1 eV.", "A label such as Na1 counts that element's sites, in the structure's order.", "The formation energy is relative to bcc Na, solid I₂ and solid Br₂.", "Our list of phases has no other structure of this formula, so none was compared.", "Without a U, r²SCAN+rVV10 can turn an insulating oxide or halide with moments into a metal.", "r²SCAN+rVV10 can give a metal moments that are too large, or that the real one lacks, and can choose the wrong order."], "caution": "Some of these results are doubtful; see the notes after them.", "structure": {"cell": {"a": 12.231, "b": 12.257, "c": 8.643, "beta": 134.83}, "sites": [["Na", "4g", 0, 0.257, 0], ["Na", "4h", 0, 0.2507, 0.5], ["Na", "4i", 0.2563, 0, 0.0001], ["Na", "4i", 0.2579, 0, 0.5139], ["I", "2a", 0, 0, 0], ["I", "4f", 0.25, 0.25, 0.5], ["Br", "2b", 0, 0.5, 0], ["Br", "2d", 0, 0.5, 0.5], ["Br", "4e", 0.25, 0.25, 0]], "relaxed_in": "r²SCAN+rVV10", "before_relaxation": {"source": "a calculated one from the Alexandria database", "space_group": "C2/m", "cell": {"a": 12.522, "b": 12.545, "c": 8.832, "beta": 134.79}, "sites": [["Na", "4g", 0, 0.2566, 0], ["Na", "4h", 0, 0.2539, 0.5], ["Na", "4i", 0.259, 0, 0.0059], ["Na", "4i", 0.2621, 0, 0.5142], ["I", "2a", 0, 0, 0], ["I", "4f", 0.25, 0.25, 0.5], ["Br", "2b", 0, 0.5, 0], ["Br", "2d", 0, 0.5, 0.5], ["Br", "4e", 0.25, 0.25, 0]]}}, "values": {"formation_energy_eV_per_atom": -1.474, "energy_above_hull_meV_per_atom": 75, "cohesive_energy_eV_per_atom": 2.76, "band_gap_eV": 0.0, "states_at_fermi_level_per_eV_per_atom": 0.07, "unenhanced_sommerfeld_coefficient_mJ_per_K2_per_mol_of_atoms": 0.16, "density_g_per_cm3": 3.2, "volume_Å3_per_atom": 30.63, "magnetic_order": "ferromagnetic", "kind_of_order_is_decided_in_this_method": false, "net_moment_μB_per_formula_unit": 0.9, "formation_energy_with_spin_orbit_eV_per_atom": -1.466, "band_gap_with_spin_orbit_eV": 0.0, "states_at_fermi_level_with_spin_orbit_per_eV_per_atom": 0.07, "dimensions_of_bonding": 3, "is_polar": false, "nearest_neighbours_Å": {"Na–Br": 2.98, "Na–I": 3.06}, "neighbours": {"Na1": "3 Br (1 at 2.98 and 2 at 3.06 Å) and 3 I (2 at 3.07 and 1 at 3.15 Å) [NaBr₃I₃ octahedron]", "Na2": "3 Br (1 at 3.06 and 2 at 3.07 Å) and 2 I at 3.06 Å [NaBr₃I₂ square pyramid]", "Na3": "4 Br (1 at 2.98 and 3 at 3.07 Å) and 1 I at 3.13 Å [NaBr₄I square pyramid]", "Na4": "2 Br at 2.98 and 3.05 Å and 3 I (2 at 3.07 and 1 at 3.15 Å) [NaBr₂I₃ square pyramid]", "I1": "6 Na (2 at 3.13 and 4 at 3.15 Å)", "I2": "6 Na (2 at 3.06 and 4 at 3.07 Å)", "Br1": "6 Na at 2.98 Å", "Br2 and Br3": "6 Na at 3.05 to 3.07 Å"}, "lowest_mixture_of_other_formulas": [{"formula": "NaBr", "space_group": "Fm-3m", "share_of_atoms": 0.533, "formation_energy_eV_per_atom": -1.8, "structure_is_from": "the Materials Project"}, {"formula": "NaI", "space_group": "Fm-3m", "share_of_atoms": 0.4, "formation_energy_eV_per_atom": -1.472, "structure_is_from": "the Materials Project"}, {"formula": "Na", "share_of_atoms": 0.067}], "energy_above_that_mixture_meV_per_atom": 75}, "notes_on_the_results": {"notes": ["DFT reaches this structure both by itself and after a learned potential has taken the relaxation's first steps. No distortion of lower symmetry was looked for, except any that an order of spins or orbitals brings, so the crystal may be unstable against one.", "Through its 1 to 3 I and 2 to 4 Br, each Na shares edges with 8 to 12 Na, and corners with 6 to 9 Na (Na–Br/I–Na 90 to 180°).", "The magnetic order is undecided, since no order with opposed spins was tried.", "It has no gap, as the valence and conduction bands overlap, by at least 0.31 eV.", "With spin–orbit coupling it has no gap, as the valence and conduction bands, of both spins together, overlap by at least 0.32 eV. Without it there is none, as they overlap by at least 0.31 eV. The two overlaps come from different k-points, so a change in them needn't all be the coupling's."], "on_the_method": {"known_error": "On compounds with a large volume per atom in our tests, it missed measured formation enthalpies by 0.06 eV per atom and volumes by 1.7% on average. Its competing phases and elements may have used any of our builds. Put on one zero, their energies agreed within 0.13 meV per atom in nine of ten, but about one magnetic run in fifty ended in another state."}}, "run_times": {"relaxation_and_ground_state": ["The learned potential PET-MAD, first guess at the structure, which DFT may not use (15 atoms): 12 s on 4 vCPUs (AMD EPYC).", "r²SCAN+rVV10 single point, 6 runs (15 atoms): from 7 s (48 k-points, spin-polarised, light settings) to 21 s (192 k-points) on 16 vCPUs (Intel Xeon), summing to 72 s.", "r²SCAN+rVV10 single point (15 atoms, 48 k-points, light settings): 20 s on 4 vCPUs (Intel Xeon).", "r²SCAN+rVV10 relaxation, 3 runs (15 atoms): from 15 s (3×3×3 k-mesh, spin-polarised, 4 steps) to 27 s (96 k-points, 4 steps) on 16 vCPUs (Intel Xeon), summing to 64 s.", "r²SCAN+rVV10 single point with band energies, 2 runs (15 atoms, 192 k-points, spin-polarised): 28 s (bands at 10 k-points) and 1.7 min (bands at 150 k-points) on 16 vCPUs (Intel Xeon).", "r²SCAN+rVV10 single point with density of states (15 atoms, 48 k-points, 384-point k-mesh for the density of states, spin-polarised): 28 s on 16 vCPUs (Intel Xeon).", "r²SCAN+rVV10+SOC single point with density of states (15 atoms, 48 k-points, 384-point k-mesh for the density of states): 2.4 min on 16 vCPUs (Intel Xeon).", "r²SCAN+rVV10+SOC single point with band energies (15 atoms, 48 k-points, bands at 13 k-points): 30 s on 16 vCPUs (Intel Xeon).", "Together these used 2.1 vCPU-hours."]}}